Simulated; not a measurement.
{"formula": "RbDyZnTe3", "space_group": "Cmcm", "property": "large polarons", "method": {"name": "r²SCAN+rVV10, by Fröhlich's model and Feynman's solution of it, from the band masses, the Born charges and the vibrations at Γ, with the response to a field in r²SCAN", "program": "our DFT code", "known_error": "In our tests on six simple semiconductors and halides, the electrons' coupling lay within 20% of the value that follows from measurements in five (listed by Devreese, arXiv:cond-mat/0004497) and was half of it in CuCl (whose measured phonon we took from memory), and holes, edges of d or f bands and compounds of Pb, Bi or Po weren't tested; none of those tests used our PAW files with 4f in the core."}, "notes": ["Spin–orbit coupling is left out. Where an edge is made of the levels of Te, other than s levels, it can change that carrier's mass severalfold, and the other values change with the mass.", "With 4f held in the core, the band edges are those of the other electrons, and the real crystal may have a 4f level between them.", "Masses are in electron masses, at the polar phonons' energy from each band edge, and α is the Fröhlich coupling. The model leaves out short-range forces, which can trap a carrier whatever its α.", "Here k is in the reciprocal vectors of the cell that is given.", "The remaining notes are on the crystal's structure and ground state.", "Dy is calculated as trivalent, with its 4f electrons held in the core, so their moment and levels are left out. Its PAW file is pslibrary's, regenerated with an added f projector that was set by agreement with VASP.", "The gap in r²SCAN+rVV10 is typically 20 to 30% too narrow, by our tests.", "With spin–orbit coupling a gap in r²SCAN+rVV10 is usually too narrow, so it needn't be nearer the real one than the gap without.", "The ground state's values with spin–orbit coupling are our DFT code's without it, plus the changes that VASP finds in r²SCAN, since our DFT code can't add it with our PAW files that hold 4f electrons in the core."], "caution": "Some of these results are doubtful; see the notes after them.", "structure": {"cell": {"a": 4.369, "b": 15.958, "c": 11.58}, "sites": [["Rb", "4c", 0, 0.2525, 0.25], ["Dy", "4a", 0, 0, 0], ["Zn", "4c", 0, 0.5389, 0.25], ["Te", "4c", 0, 0.9357, 0.25], ["Te", "8f", 0, 0.3716, 0.5591]], "relaxed_in": "r²SCAN+rVV10", "starting_structure": "a calculated one from the Open Quantum Materials Database"}, "values": {"electron_frohlich_coupling": null, "electron_polaron_binding_meV": null, "electron_polaron_mass_m_e": null, "hole_frohlich_coupling": 1.56, "hole_polaron_binding_meV": 27, "hole_polaron_mass_m_e": 0.57, "mean_longitudinal_polar_phonon_meV": 17}, "ground_state": {"method": "r²SCAN+rVV10", "program": "our DFT code", "energy_above_hull_meV_per_atom": 0, "magnetic_order_without_4f_moments": "none"}, "notes_on_the_results": {"notes": ["ε∞ is 6.23 and ε₀ is 11.9, and 1/ε∞ − 1/ε₀, as a mean over directions, is 0.0747. The longitudinal polar modes that screen most lie between 11 and 24 meV.", "Electrons, at Γ: the conductivity mass is 0.42, and α uses ⟨√m⟩² = 0.48. Summed over the polar modes, α is 1.49, and with a mean phonon of 17 meV the length √(ħ/2mω) is 21.4 Å. The polaron is bound by 25.9 meV, and its mass is 0.58. With the band's anisotropy, the coupling is taken to add to the polaron's mass as α = 1.72 would in a round band. By direction and band, the masses run from about 0.22 to 0.94 or more, so one mass stands for them only roughly. None of these numbers for the electrons counts as a value, since in r²SCAN+rVV10 another valley at the zone-boundary point k = (0, 1, 0), or a flat stretch of the band, lies within 0.05 eV of their edge, and the model leaves that out.", "Holes, at Γ: the conductivity mass is 0.37, and α uses ⟨√m⟩² = 0.53. Summed over the polar modes, α is 1.56, and with a mean phonon of 17 meV the length √(ħ/2mω) is 20.6 Å. The polaron is bound by 27.1 meV, and its mass is 0.57. With the band's anisotropy, the coupling is taken to add to the polaron's mass as α = 2.23 would in a round band. By direction and band, the masses run from about 0.15 to 1.5 or more, so one mass stands for them only roughly.", "The remaining notes are on the crystal's structure and ground state.", "The ground state's band edges weren't searched for again with spin–orbit coupling, so its gap with that may be too wide."]}, "run_times": {"this_property": ["Our DFT code, r²SCAN+rVV10 finite-difference Γ-point phonons with their ground state (12 atoms, 48 k-points): 6.9 min on 16 vCPUs (AMD EPYC).", "Our DFT code, r²SCAN DFPT permittivity and Born charges with their ground state (12 atoms, 48 k-points, 768-point k-mesh for the field's response in a reduced basis): 7.0 min on 16 vCPUs (AMD EPYC).", "Our DFT code, r²SCAN+rVV10 single point with band energies (12 atoms, 24 k-points, bands at 56 k-points): 10 s on 16 vCPUs (AMD EPYC).", "Our DFT code, r²SCAN+rVV10 single point with band energies, 2 runs (12 atoms, 24 k-points, bands at 4 k-points): 17 to 21 s each on 4 vCPUs (AMD EPYC).", "Together these used 3.8 vCPU-hours."]}}